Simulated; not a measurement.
{"series": "Loss of NCO from Hf(NCO)Z3 as a radical, in the gas", "what_changes": "the ligand Z, which stays", "about": "These values are gathered from the members' own records, and the series may have further members that aren't given here. A pair of members is compared in the methods that have both. The methods disagree on it if two put it in opposite orders, each by more than any stated margin, and it's otherwise too close to tell if one is within that margin. Signs are counted likewise. A percentage is null where the mean size is within the margin. Agreement between methods doesn't show that they're right.", "quantities": [{"quantity": "the reaction's enthalpy at 298 K, in kJ/mol", "methods_and_checks": ["Single points, in Gaussian bases, on PBE0-D3(BJ) structures, with shared vibrational and spin–orbit terms. CCSD(T) is in a triple-zeta basis, with MP2's correction to quadruple zeta. A member may never have been made. The check that follows covers only the members that are marked as within it. On 30 measured transition metals' bond enthalpies (nearly all to F, Cl or methyl, and none of them to Zr or Hf), ωB97M-V is off by a mean of 18 kJ/mol (4.8%), and passes the marks that were set beforehand."], "members": [{"member": "HfCl3(NCO) (Z = Cl)", "ωB97M-V": 514.8, "PBE0-D3(BJ)": 513.5, "r²SCAN-D4": 510.0, "ωB97M(2)": 522.0, "CCSD(T)": 519.6}, {"member": "Hf(NCO)4 (Z = NCO, isocyanato)", "ωB97M-V": 525.4, "PBE0-D3(BJ)": 522.3, "r²SCAN-D4": 517.4, "ωB97M(2)": 532.1, "CCSD(T)": 530.9}, {"member": "Hf(NCO)(NMe2)3 (Z = NMe2, dimethylamido)", "ωB97M-V": 552.0, "PBE0-D3(BJ)": 540.7, "r²SCAN-D4": 534.4, "ωB97M(2)": 556.6, "CCSD(T)": 551.7}, {"member": "Hf(NCO)(OMe)3 (Z = OMe, methoxo)", "ωB97M-V": 527.0, "PBE0-D3(BJ)": 518.5, "r²SCAN-D4": 512.1, "ωB97M(2)": 529.5, "CCSD(T)": 528.9}], "agreement": {"margin": 4.0, "all methods": {"on_each_member's_sign": {"agree": 4, "disagree": 0}, "on_each_pair's_order": {"agree": 4, "disagree": 0, "too_close_to_tell": 2}}, "PBE0-D3(BJ) against ωB97M-V": {"on_each_member's_sign": {"agree": 4, "disagree": 0}, "on_each_pair's_order": {"agree": 5, "disagree": 0, "too_close_to_tell": 1}, "mean_difference": -6.05, "mean_absolute_difference_as_percent_of_the_mean_size": 1.1, "mean_absolute_difference_in_changes_between_members_as_percent_of_their_mean_size": 31.3}, "r²SCAN-D4 against ωB97M-V": {"on_each_member's_sign": {"agree": 4, "disagree": 0}, "on_each_pair's_order": {"agree": 4, "disagree": 0, "too_close_to_tell": 2}, "mean_difference": -11.3, "mean_absolute_difference_as_percent_of_the_mean_size": 2.1, "mean_absolute_difference_in_changes_between_members_as_percent_of_their_mean_size": 40.0}, "ωB97M(2) against ωB97M-V": {"on_each_member's_sign": {"agree": 4, "disagree": 0}, "on_each_pair's_order": {"agree": 5, "disagree": 0, "too_close_to_tell": 1}, "mean_difference": 5.25, "mean_absolute_difference_as_percent_of_the_mean_size": 1.0, "mean_absolute_difference_in_changes_between_members_as_percent_of_their_mean_size": 14.3}, "CCSD(T) against ωB97M-V": {"on_each_member's_sign": {"agree": 4, "disagree": 0}, "on_each_pair's_order": {"agree": 5, "disagree": 0, "too_close_to_tell": 1}, "mean_difference": 2.98, "mean_absolute_difference_as_percent_of_the_mean_size": 0.6, "mean_absolute_difference_in_changes_between_members_as_percent_of_their_mean_size": 17.9}}}, {"quantity": "the length of the bond that breaks, in Å", "methods_and_checks": ["Relaxed in PBE0-D3(BJ), in the DFT code. On 33 measured gas-phase bond lengths, PBE0-D3(BJ) is off by a mean of 0.009 Å (0.5%), and passes the marks that were set beforehand."], "members": [{"member": "HfCl3(NCO) (Z = Cl)", "PBE0-D3(BJ)": 1.988}, {"member": "Hf(NCO)4 (Z = NCO, isocyanato)", "PBE0-D3(BJ)": 2.006}, {"member": "Hf(NCO)(NMe2)3 (Z = NMe2, dimethylamido)", "PBE0-D3(BJ)": 2.074}, {"member": "Hf(NCO)(OMe)3 (Z = OMe, methoxo)", "PBE0-D3(BJ)": 2.055}]}]}